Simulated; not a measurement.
{"formula": "Ca2Ru2Ge2C", "space_group": "C2/m", "property": "plasma frequency and Fermi velocity", "method": {"name": "r²SCAN", "program": "The DFT code and BoltzTraP2 26.3.1", "known_error": "In our tests on 28 metals, its plasma frequencies missed the measured ones by 13% in the median and were mostly too high, most of all in the magnets Fe and FeSn, at 1.7 and 2.6 times the measured."}, "notes": ["BoltzTraP2 interpolated the bands from 457 irreducible k-points. The sums over the Fermi surface are at 300 K, without spin–orbit coupling. The plasma frequency is Drude's, unscreened. All electrons are taken to have one mean free path λ, which isn't calculated. Correlations that make electrons heavier are left out."], "values": {"plasma_frequency_eV": 3.46, "rms_fermi_velocity_1e5_m_per_s": 4.85, "resistivity_times_mean_free_path_1e-16_ohm_m2": 21.6, "lowest_plasma_frequency_eV": 1.89, "highest_plasma_frequency_eV": 4.16, "resistivity_times_mean_free_path_along_best_axis_1e-16_ohm_m2": 14.7, "resistivity_times_mean_free_path_along_worst_axis_1e-16_ohm_m2": 67.5}, "structure": {"cell": {"a": 11.036, "b": 4.144, "c": 7.148, "beta": 129.12}, "sites": [["Ca", "4i", 0.4353, 0, 0.7048], ["Ru", "4i", 0.1977, 0, 0.0893], ["Ge", "4i", 0.1582, 0, 0.7087], ["C", "2a", 0, 0, 0]], "relaxed_in": "r²SCAN", "starting_structure": "a calculated one from the Alexandria database"}, "ground_state": {"method": "r²SCAN", "program": "dft", "energy_above_hull_meV_per_atom": 0, "magnetic_order": "none"}, "notes_on_the_results": {"notes": ["The plasma frequency is 4.16 eV along b, 3.88 at 5° from the normal to the bc plane and 1.89 at 5° from c, with a root mean square of 3.46. On their own k-mesh, these sums have 0.35 states per eV and atom at the Fermi level.", "The resistivity times λ is 14.7 × 10⁻¹⁶ Ω m² along b, 17.9 at 8° from the normal to the bc plane and 67.5 at 8° from c, with a harmonic mean of 21.6."]}, "run_times": {"this_property": ["r²SCAN single point with band energies, 3 runs (7 atoms, 360 k-points): from 10 s (bands at 163 k-points) to 15 s (bands at 457 k-points) on 16 vCPUs (AMD EPYC), summing to 39 s.", "BoltzTraP2, band interpolation and Boltzmann transport, 2 runs (7 atoms, 4 bands): 4 s (163 irreducible k-points) and 5 s (457 irreducible k-points) on 4 vCPUs (AMD EPYC).", "Together these used 11 vCPU-minutes."]}}